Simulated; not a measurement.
{"formula": "PrLuSe3", "space_group": "Cmcm", "property": "the gap and the moments in HISS, a hybrid with two range separations", "method": {"name": "a middle-range hybrid, starting from the crystal as relaxed in r²SCAN+rVV10", "program": "dft", "run_in": "HISS", "in_general": "HISS has exact exchange only at middle range (Lucero et al., 2012). Spin–orbit coupling and zero-point motion are left out. Allowing for those, in our tests it usually beat HSE06 in main-group semiconductors above 1.5 eV (tetrahedral ones mostly within 0.3), copper and silver halides, and wide-gap ionic crystals, though there it stays too narrow. Narrower gaps were too wide, and transition-metal oxides' by up to 3 eV. The DFT code gives the levels and the moments, and our own scripts find the band edges among them.", "caveats": ["The 4f electrons of Pr are held in the core, so these bands lack their levels, some of which may really lie inside a gap.", "The authors of HISS fitted its three parameters partly to the band gaps of a small set of solids, and this crystal may have been among them.", "Our PAW files hold the 4f electrons of Pr in the core, as those of a trivalent ion, so its 4f moments and levels are left out unless a method treats that shell by name."]}, "notes": ["The DFT code calculated the crystal as relaxed in r²SCAN+rVV10, with no atom moved, in HISS, which has exact exchange only at middle range, on PBE: at most 36%, where two electrons are 0.8 Å apart, and none where they meet or are far apart.", "The 4f electrons of Pr are held in the core, so these bands lack their levels, some of which may really lie inside a gap."], "structure": {"cell": {"a": 4.02, "b": 13.026, "c": 9.926}, "sites": [["Pr", "4c", 0, 0.2522, 0.25], ["Lu", "4a", 0, 0, 0], ["Se", "4c", 0, 0.9163, 0.25], ["Se", "8f", 0, 0.3573, 0.5613]], "relaxed_in": "r²SCAN+rVV10", "starting_structure": "a measured one from the Crystallography Open Database"}, "values": {"band_gap_by_HISS_in_eV": 1.37, "excess_of_the_least_direct_gap_over_the_band_gap_by_HISS_in_eV": 0.53}, "notes_on_the_results": {"notes": ["Band gap (HISS): 1.37 eV, indirect, from Γ to the zone-boundary point k = (0, 1, 0). The least direct gap is 1.90 eV, at a point near k = (0, 0.67, 0). r²SCAN+rVV10's own gap is 0.69 eV, and its least direct gap is 1.16 eV. Here k is in the reciprocal axes of the conventional cell."]}, "run_times": {"this_calculation": ["HISS single point with band energies (10 atoms, 81 k-points, bands at 3 k-points): 2.1 min on 16 vCPUs (AMD EPYC)."]}}